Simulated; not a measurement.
{"subject": "Diffusion of Ru in place of Ti, with one Ti vacancy, along the Σ13 (510)[001] symmetric tilt boundary of TiN (rock salt)", "series": ["Vacancies, alone or with a guest, diffusing along the Σ13 (510)[001] symmetric tilt boundary of TiN (rock salt), in which the moving element changes", "Diffusion of Ru in place of Ti, with one Ti vacancy, along grain boundaries of TiN (rock salt), in which the boundary changes"], "method": "Plane-wave PAW r²SCAN, at a cutoff of 510 eV, with no spin–orbit coupling, zero-point energy, tunnelling or entropy. The periodic cell has 232 sites and one defect, 8.5 Å from its images. Its size is fixed, as are the atoms at its second boundary, 13.3 Å away. The perfect crystal's cell has 128 sites, and meshes that are about as dense. A learned potential proposed the defect's forms and the hops between them, some of several atoms at once, within about 4.5 Å of the boundary. An optimiser of ours then relaxed on r²SCAN's forces the forms that might be lowest, and the forms and saddles of the lowest routes, aiming at 0.03 eV/Å, on 4 k-points and with a Gaussian smearing of 0.25 eV. Those runs had no spin. It passed by those of the host's hops that the potential, corrected by the case's DFT results, put about 0.3 eV or more under their route's top. For some lesser hop it found only a path that stays under the route's top, and no saddle. Hops in which atoms pass from site to site in a ring round the cell were left out. Each relaxed hop was traced from end to end, in steps that move no atom by more than about 1 Å, so a short one may have no points but its ends and its top. No frequencies were calculated. Each energy is a single point on 24 k-points, with a search for lower electronic states, extrapolated from a smearing of 0.15 eV. There the program solves a few k-points and interpolates to the rest, and the search's trials take a coarser mesh. The other methods are such single points on r²SCAN's deciding structures, on 24 k-points, scaled to their own volume of TiN: PBEsol (480 eV, lengths × 0.9931) and RPBE (480 eV, lengths × 1.01). Lengths, charges and moments are r²SCAN's. A route is a chain of hops that carries Ru on without end, at least partly along the named direction, and its migration barrier is its highest point over that defect's lowest form. A guest and its vacancy or extra atom travel together, within about half the cell's width, so routes on which they part are left out. Of the host's atoms only Ti was sent from site to site, so forms and routes with antisites weren't sought, though any that turned up count. They could raise or lower the barrier. Each migration barrier counts from the lowest state in its own cell, so where the boundary binds the mover it can have a higher one than the crystal and still carry more.", "known_errors": "In random cases without a gap, a second search, twice as hard and on another potential, changed the easiest direction's value by 0.03 eV on average (2% of the mean value), and by over 0.1 eV in 4 of 32, and the other direction's by 0.02 eV on average (1% of the mean value), and by over 0.1 eV in 3 of 32. In tests, mostly of metals' grain boundaries, a new search in a cell of about twice the area changed the easiest direction's value by 0.15 eV on average (8% of the mean value), and by over 0.1 eV in 7 of 12, and the other direction's by 0.13 eV on average (6% of the mean value), and by over 0.1 eV in 3 of 11. One ordered boundary or interface at 0 K isn't a real one, which is more disordered and has many routes.", "lab_check": "Too few measurements could be compared to pass or fail our migration barriers in conducting compounds. The mean error of r²SCAN was 1.56 eV for 3 loosely measured activation energies of guests in films of TiN (205% of their size, with all of ours too high). Such measurements disagree widely, and a film may have open gaps between its grains.", "clean_boundary": {"method": "r²SCAN", "crystal": "rock salt", "sigma": 13, "disorientation_deg": 22.62, "energy_J_m2": 2.165, "excess_volume_A": 1.24, "work_of_separation_J_m2": 1.45, "roomiest_hole_radius_A": 2.83, "roomiest_hole_radius_in_the_bulk_A": 1.83, "repeat_in_coincidence_cells": 1, "found_by": "A search of 475 trials on interatomic potentials, ranked by the learned PET-MAD, varied the grains' slide, the boundary's number of atoms and its repeat, at the crystal's composition. r²SCAN relaxed the lowest candidates, and this is the lowest of those that ended soundly, or the simplest that ties with it."}, "doubts": ["Some of these results are doubtful; see the notes after them."], "in_the_perfect_crystal": [{"defect": "Ru in place of Ti, with one Ti vacancy", "searched": {"PET-MAD": {"starts": 20, "forms": 5, "paths": 13}, "r²SCAN": {"forms": 4, "paths": 2}}, "forms": [{"form": "A", "Ru": {"neighbours_A": {"N": [2.12, 2.15, 2.15, 2.15, 2.15, 2.16]}, "next_atom_beyond_those_A": 2.96, "Voronoi_volume_A3": 9.9, "from_the_nearest_Ti_site_A": 0.02, "Bader_charge_e": 0.96}, "emptiest_Ti_site_before_it_was_emptied": {"neighbours_A": {"N": [2.12, 2.12, 2.12, 2.12, 2.12, 2.12]}, "next_atom_beyond_those_A": 2.99, "Voronoi_volume_A3": 9.5}, "nearest_atom_to_that_site_now_A": 2.13, "Ru_to_that_A": 4.25, "over_the_lowest_form_eV": {"r²SCAN": 0.0}}, {"form": "B", "Ru": {"neighbours_A": {"N": [2.12, 2.12, 2.14, 2.14, 2.2, 2.2]}, "next_atom_beyond_those_A": 2.89, "Voronoi_volume_A3": 9.9, "from_the_nearest_Ti_site_A": 0.09, "Bader_charge_e": 1.02}, "emptiest_Ti_site_before_it_was_emptied": {"neighbours_A": {"N": [2.12, 2.12, 2.12, 2.12, 2.12, 2.12]}, "next_atom_beyond_those_A": 2.99, "Voronoi_volume_A3": 9.5}, "nearest_atom_to_that_site_now_A": 2.17, "Ru_to_that_A": 2.9, "over_the_lowest_form_eV": {"r²SCAN": 0.28}}], "main_hops": [{"hop": 1, "between_forms": ["B", "B"], "atoms_that_move_A": [["Ru", 2.82]], "Ru_at_the_top": {"neighbours_A": {"N": [1.92, 1.92, 2.22, 2.22], "Ti": [2.4, 2.4]}, "next_atom_beyond_those_A": 2.85, "Voronoi_volume_A3": 11.3, "Bader_charge_e": 0.75, "moment_muB": 0.69}, "top_over_its_two_ends_eV": {"r²SCAN": [2.74, 2.74]}, "top_over_the_lowest_form_eV": {"r²SCAN": 3.02}}, {"hop": 2, "between_forms": ["B", "B"], "atoms_that_move_A": [["Ti", 2.82]], "Ti_at_the_top": {"neighbours_A": {"N": [1.86, 1.87, 2.09, 2.09]}, "next_atom_beyond_those_A": 2.42, "Voronoi_volume_A3": 10.7, "Bader_charge_e": 1.86}, "top_over_its_two_ends_eV": {"r²SCAN": [3.35, 3.35]}, "top_over_the_lowest_form_eV": {"r²SCAN": 3.64}}], "lowest_route_in_any_direction": {"hops_in_a_repeat": 4, "repeat_A": 3.0, "highest_hop": 2, "migration_barrier_eV": {"r²SCAN": 3.64, "PBEsol": 3.73, "RPBE": 3.28}}}], "at_the_boundary": [{"defect": "Ru in place of Ti, with one Ti vacancy", "searched": {"PET-MAD": {"starts": 178, "forms": 217, "paths": 1082}, "r²SCAN": {"forms": 44, "paths": 26, "further_tops_looked_at": 14}}, "forms": [{"form": "A", "Ru": {"height_A": 1.05, "neighbours_A": {"N": [2.02, 2.05, 2.18, 2.18, 2.39]}, "next_atom_beyond_those_A": 2.69, "Voronoi_volume_A3": 13.0, "from_the_nearest_Ti_site_A": 0.23, "Bader_charge_e": 0.54}, "emptiest_Ti_site_before_it_was_emptied": {"height_A": 3.34, "neighbours_A": {"N": [2.1, 2.12, 2.12, 2.12, 2.16, 2.27]}, "next_atom_beyond_those_A": 2.8, "Voronoi_volume_A3": 9.8}, "nearest_atom_to_that_site_now_A": 2.15, "Ru_to_that_A": 5.1, "over_the_lowest_form_eV": {"r²SCAN": 0.0}}, {"form": "B", "Ru": {"height_A": 1.06, "neighbours_A": {"N": [2.02, 2.05, 2.16, 2.16, 2.41]}, "next_atom_beyond_those_A": 2.72, "Voronoi_volume_A3": 12.9, "from_the_nearest_Ti_site_A": 0.27, "Bader_charge_e": 0.53}, "emptiest_Ti_site_before_it_was_emptied": {"height_A": 3.73, "neighbours_A": {"N": [2.11, 2.12, 2.12, 2.12, 2.13, 2.22]}, "next_atom_beyond_those_A": 2.92, "Voronoi_volume_A3": 9.7}, "nearest_atom_to_that_site_now_A": 2.13, "Ru_to_that_A": 6.12, "over_the_lowest_form_eV": {"r²SCAN": 0.04}}, {"form": "C", "Ru": {"height_A": 2.6, "neighbours_A": {"N": [2.13, 2.14, 2.15, 2.18, 2.2]}, "next_atom_beyond_those_A": 2.78, "Voronoi_volume_A3": 13.7, "from_the_nearest_Ti_site_A": 0.07, "Bader_charge_e": 0.69, "moment_muB": 0.35}, "emptiest_Ti_site_before_it_was_emptied": {"height_A": 4.6, "neighbours_A": {"N": [2.08, 2.1, 2.12, 2.12, 2.13, 2.14]}, "next_atom_beyond_those_A": 2.92, "Voronoi_volume_A3": 9.4}, "nearest_atom_to_that_site_now_A": 2.12, "Ru_to_that_A": 2.93, "over_the_lowest_form_eV": {"r²SCAN": 0.62}}, {"form": "D", "Ru": {"height_A": 1.14, "neighbours_A": {"N": [2.14, 2.14, 2.18, 2.2, 2.23, 2.29]}, "next_atom_beyond_those_A": 2.81, "Voronoi_volume_A3": 10.5, "from_the_nearest_Ti_site_A": 0.14, "Bader_charge_e": 0.93}, "emptiest_Ti_site_before_it_was_emptied": {"height_A": 3.73, "neighbours_A": {"N": [2.11, 2.12, 2.12, 2.12, 2.13, 2.22]}, "next_atom_beyond_those_A": 2.92, "Voronoi_volume_A3": 9.7}, "nearest_atom_to_that_site_now_A": 2.11, "Ru_to_that_A": 3.06, "over_the_lowest_form_eV": {"r²SCAN": 0.7}}, {"form": "E", "Ru": {"height_A": 2.53, "neighbours_A": {"N": [2.13, 2.17, 2.17, 2.19, 2.22]}, "next_atom_beyond_those_A": 2.88, "Voronoi_volume_A3": 14.1, "from_the_nearest_Ti_site_A": 0.13, "Bader_charge_e": 0.58}, "emptiest_Ti_site_before_it_was_emptied": {"height_A": 0.97, "neighbours_A": {"N": [1.93, 1.99, 2.05, 2.12, 2.12]}, "next_atom_beyond_those_A": 2.8, "Voronoi_volume_A3": 11.3}, "nearest_atom_to_that_site_now_A": 1.94, "Ru_to_that_A": 4.87, "over_the_lowest_form_eV": {"r²SCAN": 0.72}}, {"form": "F", "Ru": {"height_A": 2.61, "neighbours_A": {"N": [2.12, 2.14, 2.16, 2.17, 2.18]}, "next_atom_beyond_those_A": 2.83, "Voronoi_volume_A3": 14.4, "from_the_nearest_Ti_site_A": 0.11, "Bader_charge_e": 0.8, "moment_muB": 0.68}, "emptiest_Ti_site_before_it_was_emptied": {"height_A": 0.97, "neighbours_A": {"N": [1.93, 1.99, 2.05, 2.12, 2.12]}, "next_atom_beyond_those_A": 2.8, "Voronoi_volume_A3": 11.3}, "nearest_atom_to_that_site_now_A": 1.94, "Ru_to_that_A": 3.13, "over_the_lowest_form_eV": {"r²SCAN": 1.11}}, {"form": "G", "Ru": {"height_A": 2.57, "neighbours_A": {"N": [2.11, 2.15, 2.16, 2.17, 2.25]}, "next_atom_beyond_those_A": 2.78, "Voronoi_volume_A3": 13.9, "from_the_nearest_Ti_site_A": 0.12, "Bader_charge_e": 0.63}, "emptiest_Ti_site_before_it_was_emptied": {"height_A": 2.87, "neighbours_A": {"N": [1.99, 2.06, 2.12, 2.12, 2.15, 2.21]}, "next_atom_beyond_those_A": 2.93, "Voronoi_volume_A3": 9.4}, "nearest_atom_to_that_site_now_A": 2.02, "Ru_to_that_A": 2.87, "over_the_lowest_form_eV": {"r²SCAN": 1.23}}, {"form": "H", "Ru": {"height_A": 0.76, "neighbours_A": {"N": [1.93, 1.99]}, "next_atom_beyond_those_A": 2.54, "Voronoi_volume_A3": 20.7, "from_the_nearest_Ti_site_A": 2.51, "Bader_charge_e": -0.11}, "emptiest_Ti_site_before_it_was_emptied": {"height_A": 2.61, "neighbours_A": {"N": [1.99, 2.04, 2.12, 2.12, 2.17]}, "next_atom_beyond_those_A": 2.86, "Voronoi_volume_A3": 13.0}, "nearest_atom_to_that_site_now_A": 2.06, "Ru_to_that_A": 3.13, "over_the_lowest_form_eV": {"r²SCAN": 1.3}}, {"form": "I", "Ru": {"height_A": 2.09, "neighbours_A": {"N": [2.12, 2.14, 2.19, 2.25, 2.61], "Ti": [2.42]}, "next_atom_beyond_those_A": 2.77, "Voronoi_volume_A3": 13.2, "from_the_nearest_Ti_site_A": 0.58, "Bader_charge_e": 0.39, "moment_muB": -0.05}, "emptiest_Ti_site_before_it_was_emptied": {"height_A": 0.97, "neighbours_A": {"N": [1.93, 1.99, 2.05, 2.12, 2.12]}, "next_atom_beyond_those_A": 2.8, "Voronoi_volume_A3": 11.3}, "nearest_atom_to_that_site_now_A": 1.89, "Ru_to_that_A": 4.45, "host_atoms_well_off_their_sites": 1, "over_the_lowest_form_eV": {"r²SCAN": 2.08}}, {"form": "J", "Ru": {"height_A": 0.41, "neighbours_A": {"N": [1.97, 2.02, 2.18]}, "next_atom_beyond_those_A": 2.43, "Voronoi_volume_A3": 11.7, "from_the_nearest_Ti_site_A": 1.04, "Bader_charge_e": 0.11}, "emptiest_Ti_site_before_it_was_emptied": {"height_A": 3.73, "neighbours_A": {"N": [2.11, 2.12, 2.12, 2.12, 2.13, 2.22]}, "next_atom_beyond_those_A": 2.92, "Voronoi_volume_A3": 9.7}, "nearest_atom_to_that_site_now_A": 1.71, "Ru_to_that_A": 3.47, "host_atoms_well_off_their_sites": 2, "over_the_lowest_form_eV": {"r²SCAN": 2.65}}], "main_hops": [{"hop": 1, "between_forms": ["H", "E"], "atoms_that_move_A": [["Ru", 3.05]], "Ru_at_the_top": {"height_A": 0.83, "neighbours_A": {"N": [1.96]}, "next_atom_beyond_those_A": 2.49, "Voronoi_volume_A3": 22.1, "Bader_charge_e": 0.05, "moment_muB": 1.08}, "top_over_its_two_ends_eV": {"r²SCAN": [1.28, 1.85]}, "top_over_the_lowest_form_eV": {"r²SCAN": 2.57}}, {"hop": 2, "between_forms": ["I", "F"], "atoms_that_move_A": [["Ti", 2.03]], "Ti_at_the_top": {"height_A": 0.46, "neighbours_A": {"N": [1.82, 1.85]}, "next_atom_beyond_those_A": 2.39, "Voronoi_volume_A3": 17.2, "Bader_charge_e": 1.63, "moment_muB": 0.54}, "top_over_its_two_ends_eV": {"r²SCAN": [0.6, 1.58]}, "top_over_the_lowest_form_eV": {"r²SCAN": 2.69}}, {"hop": 3, "between_forms": ["J", "D"], "atoms_that_move_A": [["Ti", 1.6], ["Ru", 1.01], ["Ti", 1.0]], "Ru_at_the_top": {"height_A": 0.49, "neighbours_A": {"N": [1.98, 1.99, 2.17, 2.38]}, "next_atom_beyond_those_A": 2.59, "Voronoi_volume_A3": 11.7, "Bader_charge_e": 0.25}, "top_over_its_two_ends_eV": {"r²SCAN": [0.62, 2.57]}, "top_over_the_lowest_form_eV": {"r²SCAN": 3.27}}, {"hop": 4, "between_forms": ["one that isn't listed", "C"], "atoms_that_move_A": [["Ti", 2.75]], "Ti_at_the_top": {"height_A": 3.84, "neighbours_A": {"N": [1.82, 1.95, 1.99]}, "next_atom_beyond_those_A": 2.33, "Voronoi_volume_A3": 11.0, "Bader_charge_e": 1.85}, "top_over_the_lowest_form_eV": {"r²SCAN": 3.31}}, {"hop": 5, "between_forms": ["C", "G"], "atoms_that_move_A": [["Ti", 2.68]], "Ti_at_the_top": {"height_A": 3.37, "neighbours_A": {"N": [1.91, 1.99, 2.0]}, "next_atom_beyond_those_A": 2.29, "Voronoi_volume_A3": 11.2, "Bader_charge_e": 1.87}, "top_over_its_two_ends_eV": {"r²SCAN": [2.71, 2.1]}, "top_over_the_lowest_form_eV": {"r²SCAN": 3.33}}], "lowest_route_along_[001]": {"hops_in_a_repeat": 24, "repeat_A": {"[001]": 4.23, "[1-50]": 0.0}, "highest_hop": 2, "migration_barrier_eV": {"r²SCAN": 2.69, "PBEsol": 2.84, "RPBE": 2.76}}, "lowest_route_along_[1-50]": {"hops_in_a_repeat": 25, "repeat_A": {"[001]": 4.23, "[1-50]": 10.79}, "highest_hop": 5, "migration_barrier_eV": {"r²SCAN": 3.33, "PBEsol": 3.59, "RPBE": 3.1}}}], "result": {"in the perfect crystal": {"migration_barrier_eV": {"r²SCAN": 3.64, "PBEsol": 3.73, "RPBE": 3.28}}, "along [001]": {"migration_barrier_eV": {"r²SCAN": 2.69, "PBEsol": 2.84, "RPBE": 2.76}}, "along [1-50]": {"migration_barrier_eV": {"r²SCAN": 3.33, "PBEsol": 3.59, "RPBE": 3.1}}, "segregation_energy_eV_negative_if_bound": {"r²SCAN": -1.21, "PBEsol": -1.1, "RPBE": -1.14}, "easiest_top_over_the_lowest_state_in_the_perfect_crystal_eV": {"r²SCAN": 1.48, "PBEsol": 1.74, "RPBE": 1.62}, "easiest_direction_less_the_perfect_crystal_eV": {"r²SCAN": -0.95, "PBEsol": -0.89, "RPBE": -0.52}, "agreement": "The methods agree on the sign. In r²SCAN, PBEsol and RPBE the migration barrier is lower along the boundary. They span 0.43 eV, or 45% of the largest.", "with_the_segregation_energy_counted": {"about": "That difference plus the segregation energy is the change in the activation energy of the flux that this defect carries, while it's dilute and in equilibrium with the perfect crystal. A strongly bound one soon fills its sites, and then gains less. Another defect may carry more.", "easiest_direction_less_the_perfect_crystal_eV": {"r²SCAN": -2.15, "PBEsol": -1.99, "RPBE": -1.66}, "agreement": "The methods agree on the sign. In r²SCAN, PBEsol and RPBE that flux has a lower activation energy along the boundary. They span 0.49 eV, or 23% of the largest."}, "log10_rates": {"about": "The common logarithm of (kT/h) exp(−E/kT), per second, with that migration barrier as E. The prefactor is assumed, and entropies and correlation are left out, so it may be off by a few powers of ten. It's for a defect that is already there.", "at_100_C": {"easiest direction": {"r²SCAN": -23.4, "PBEsol": -25.5, "RPBE": -24.4, "spread": 2.1}, "perfect crystal": {"r²SCAN": -36.3, "PBEsol": -37.5, "RPBE": -31.4, "spread": 6.1}}, "at_400_C": {"easiest direction": {"r²SCAN": -7.0, "PBEsol": -8.1, "RPBE": -7.5, "spread": 1.1}, "perfect crystal": {"r²SCAN": -14.1, "PBEsol": -14.8, "RPBE": -11.4, "spread": 3.4}}}}, "structures": {"of": "Ru in place of Ti, with one Ti vacancy, at the boundary, relaxed in r²SCAN", "cell_A": [[8.4644, 0.0, 0.0], [4.2322, 10.79, 0.0], [0.0, 0.0, 26.5496]], "boundary_at_z_A": 13.27, "symbols": "N N N N N N N N N N N N Ti Ti Ti Ti Ti Ti Ti Ti Ti Ti Ti Ti N N N N N N N N N N N N N N N N N N N N N N N N N N N N N N N N N N N N N N N N N N N N N N N N N N N N N N N N N N N N N N N N N N N N N N N N N N N N N N N N N N N N N N N N N N N N N N N N N N N N N N N N Ti Ti Ti Ti Ti Ti Ti Ti Ti Ti Ti Ti Ti Ti Ti Ti Ti Ti Ti Ti Ti Ti Ti Ti Ti Ti Ti Ti Ti Ti Ti Ti Ti Ti Ti Ti Ti Ti Ti Ti Ti Ti Ti Ti Ti Ti Ti Ti Ti Ti Ti Ti Ti Ti Ti Ti Ti Ti Ti Ti Ti Ti Ti Ti Ti Ti Ti Ti Ti Ti Ti Ti Ti Ti Ti Ti Ti Ti Ti Ti Ti Ti Ti Ti Ti Ti Ti Ti Ti Ti Ti Ti Ti Ti Ti Ti Ti Ti Ti Ti Ti Ti Ru", "lowest_form_A": [[1.06, 7.42, 0.96], [3.17, 5.31, 1.12], [1.06, 3.24, 1.57], [3.17, 3.24, 24.98], [1.06, 5.31, 25.43], [3.17, 7.42, 25.59], [5.29, 7.42, 0.96], [7.41, 5.31, 1.12], [5.29, 3.24, 1.57], [7.41, 3.24, 24.98], [5.29, 5.31, 25.43], [7.41, 7.42, 25.59], [3.17, 7.29, 0.97], [1.06, 5.28, 1.25], [3.17, 3.27, 1.74], [1.06, 3.27, 24.81], [3.17, 5.28, 25.3], [1.06, 7.29, 25.58], [7.41, 7.29, 0.97], [5.29, 5.28, 1.25], [7.41, 3.27, 1.74], [5.29, 3.27, 24.81], [7.41, 5.28, 25.3], [5.29, 7.29, 25.58], [3.17, 1.22, 2.03], [1.06, 10.0, 2.5], [3.17, 7.92, 2.93], [1.06, 5.8, 3.3], [3.17, 3.73, 3.7], [1.06, 1.66, 4.14], [3.17, 10.38, 4.59], [1.06, 8.3, 5.01], [3.17, 6.23, 5.42], [1.06, 4.17, 5.82], [3.17, 2.1, 6.24], [1.06, 0.01, 6.65], [3.17, 8.7, 7.05], [1.06, 6.63, 7.48], [3.17, 4.58, 7.91], [1.05, 2.5, 8.28], [3.17, 0.45, 8.73], [1.06, 9.14, 9.14], [3.17, 7.06, 9.59], [1.11, 5.01, 10.02], [3.17, 2.87, 10.24], [1.05, 0.81, 10.76], [3.17, 9.59, 11.28], [1.05, 7.56, 11.69], [3.17, 5.68, 12.22], [1.0, 3.37, 12.3], [3.17, 3.47, 14.26], [1.07, 5.48, 14.4], [3.17, 7.54, 14.87], [1.06, 9.57, 15.29], [3.17, 0.79, 15.76], [1.06, 2.87, 16.16], [3.17, 5.0, 16.57], [1.06, 7.06, 16.96], [3.17, 9.13, 17.4], [1.06, 0.41, 17.84], [3.17, 2.49, 18.25], [1.06, 4.56, 18.68], [3.17, 6.63, 19.08], [1.06, 8.71, 19.5], [3.17, -0.0, 19.9], [1.06, 2.08, 20.31], [3.17, 4.15, 20.74], [1.06, 6.22, 21.14], [3.17, 8.3, 21.55], [1.06, 10.38, 21.97], [3.17, 1.66, 22.41], [1.06, 3.72, 22.85], [3.17, 5.8, 23.26], [1.06, 7.92, 23.62], [3.17, 10.0, 24.05], [1.06, 1.22, 24.53], [7.41, 1.22, 2.03], [5.29, 10.0, 2.5], [7.41, 7.92, 2.93], [5.29, 5.8, 3.29], [7.41, 3.72, 3.68], [5.29, 1.66, 4.14], [7.41, 10.38, 4.58], [5.29, 8.3, 5.01], [7.41, 6.23, 5.41], [5.29, 4.17, 5.82], [7.41, 2.09, 6.24], [5.29, 0.01, 6.64], [7.41, 8.71, 7.06], [5.29, 6.63, 7.48], [7.41, 4.56, 7.81], [5.3, 2.5, 8.28], [7.41, 0.42, 8.7], [5.29, 9.14, 9.15], [7.41, 7.12, 9.58], [5.24, 5.01, 10.02], [7.41, 2.79, 10.4], [5.3, 0.81, 10.76], [7.41, 9.59, 11.26], [5.3, 7.56, 11.69], [7.41, 5.56, 12.31], [5.35, 3.37, 12.3], [7.41, 3.39, 14.18], [5.28, 5.48, 14.4], [7.41, 7.55, 14.85], [5.29, 9.57, 15.29], [7.4, 0.8, 15.75], [5.29, 2.87, 16.16], [7.41, 4.99, 16.54], [5.29, 7.06, 16.96], [7.41, 9.13, 17.4], [5.29, 0.41, 17.84], [7.41, 2.49, 18.25], [5.29, 4.56, 18.68], [7.41, 6.63, 19.09], [5.29, 8.71, 19.5], [7.41, 0.0, 19.9], [5.29, 2.08, 20.31], [7.41, 4.15, 20.73], [5.29, 6.22, 21.14], [7.41, 8.3, 21.55], [5.29, 10.38, 21.97], [7.41, 1.66, 22.41], [5.29, 3.72, 22.85], [7.41, 5.8, 23.26], [5.29, 7.92, 23.62], [7.41, 10.0, 24.05], [5.29, 1.22, 24.53], [1.06, 1.25, 2.19], [3.18, 10.05, 2.62], [1.06, 7.97, 2.88], [3.17, 5.81, 3.35], [1.06, 3.73, 3.72], [3.17, 1.68, 4.2], [1.06, 10.38, 4.61], [3.18, 8.28, 4.97], [1.06, 6.21, 5.38], [3.17, 4.16, 5.76], [1.04, 2.11, 6.2], [3.18, 0.0, 6.64], [1.06, 8.71, 7.1], [3.17, 6.65, 7.53], [1.02, 4.6, 8.01], [3.18, 2.51, 8.27], [1.09, 0.45, 8.67], [3.17, 9.13, 9.11], [0.99, 7.0, 9.56], [3.17, 4.95, 10.1], [1.0, 2.87, 10.39], [3.17, 0.8, 10.76], [1.04, 9.55, 11.07], [3.18, 7.6, 11.5], [1.13, 5.54, 12.02], [1.1, 3.51, 14.2], [3.17, 5.56, 14.28], [1.06, 7.51, 15.01], [3.17, 9.54, 15.47], [1.06, 0.73, 15.88], [3.17, 2.81, 16.14], [1.08, 4.98, 16.61], [3.17, 7.03, 17.01], [1.06, 9.11, 17.43], [3.17, 0.42, 17.87], [1.05, 2.5, 18.22], [3.17, 4.56, 18.67], [1.06, 6.64, 19.04], [3.17, 8.71, 19.46], [1.06, -0.0, 19.91], [3.17, 2.08, 20.34], [1.05, 4.14, 20.77], [3.17, 6.22, 21.18], [1.06, 8.29, 21.59], [3.17, 10.37, 21.94], [1.06, 1.68, 22.38], [3.17, 3.74, 22.81], [1.06, 5.8, 23.21], [3.17, 7.97, 23.68], [1.06, 10.06, 23.93], [3.17, 1.26, 24.36], [5.29, 1.25, 2.19], [7.41, 10.05, 2.62], [5.29, 7.97, 2.88], [7.41, 5.81, 3.33], [5.29, 3.73, 3.72], [7.41, 1.68, 4.18], [5.29, 10.38, 4.61], [7.41, 8.28, 4.99], [5.29, 6.21, 5.38], [7.41, 4.16, 5.74], [5.31, 2.11, 6.2], [7.41, -0.02, 6.67], [5.29, 8.71, 7.1], [7.41, 6.61, 7.57], [5.33, 4.6, 8.01], [7.4, 2.57, 8.3], [5.26, 0.45, 8.67], [7.41, 9.18, 9.09], [5.36, 7.0, 9.56], [5.35, 2.87, 10.39], [7.41, 0.7, 10.64], [5.31, 9.55, 11.07], [7.41, 7.52, 11.51], [5.22, 5.54, 12.02], [7.41, 3.64, 12.25], [5.24, 3.51, 14.2], [7.41, 5.54, 14.5], [5.28, 7.51, 15.01], [7.41, 9.53, 15.46], [5.28, 0.73, 15.88], [7.41, 2.83, 16.1], [5.27, 4.98, 16.61], [7.41, 7.04, 17.0], [5.28, 9.11, 17.43], [7.41, 0.42, 17.86], [5.3, 2.5, 18.22], [7.41, 4.56, 18.62], [5.29, 6.64, 19.04], [7.41, 8.71, 19.45], [5.29, -0.0, 19.9], [7.41, 2.08, 20.35], [5.29, 4.14, 20.77], [7.41, 6.22, 21.18], [5.29, 8.29, 21.59], [7.41, 10.37, 21.94], [5.29, 1.67, 22.38], [7.41, 3.74, 22.82], [5.29, 5.8, 23.21], [7.41, 7.97, 23.68], [5.29, 10.06, 23.93], [7.41, 1.26, 24.36], [3.17, 3.29, 12.22]], "top_of_the_easiest_route_A": [[1.06, 7.42, 0.96], [3.17, 5.31, 1.12], [1.06, 3.24, 1.57], [3.17, 3.24, 24.98], [1.06, 5.31, 25.43], [3.17, 7.42, 25.59], [5.29, 7.42, 0.96], [7.41, 5.31, 1.12], [5.29, 3.24, 1.57], [7.41, 3.24, 24.98], [5.29, 5.31, 25.43], [7.41, 7.42, 25.59], [3.17, 7.29, 0.97], [1.06, 5.28, 1.25], [3.17, 3.27, 1.74], [1.06, 3.27, 24.81], [3.17, 5.28, 25.3], [1.06, 7.29, 25.58], [7.41, 7.29, 0.97], [5.29, 5.28, 1.25], [7.41, 3.27, 1.74], [5.29, 3.27, 24.81], [7.41, 5.28, 25.3], [5.29, 7.29, 25.58], [3.17, 1.23, 2.04], [1.06, 10.01, 2.52], [3.17, 7.92, 2.94], [1.06, 5.81, 3.31], [3.17, 3.74, 3.71], [1.05, 1.67, 4.16], [3.17, 10.39, 4.61], [1.05, 8.31, 5.02], [3.17, 6.24, 5.44], [1.06, 4.17, 5.85], [3.17, 2.1, 6.25], [1.05, 0.02, 6.69], [3.17, 8.73, 7.09], [1.05, 6.65, 7.51], [3.16, 4.58, 7.93], [1.06, 2.51, 8.36], [3.18, 0.4, 8.59], [1.04, 9.17, 9.2], [3.16, 7.08, 9.63], [1.05, 5.01, 10.06], [3.17, 2.96, 10.36], [0.95, 0.83, 10.86], [3.15, 9.63, 11.32], [1.04, 7.57, 11.77], [3.16, 5.58, 12.2], [0.96, 3.43, 12.35], [3.28, 3.42, 14.2], [1.06, 5.55, 14.35], [3.17, 7.52, 14.8], [1.06, 9.58, 15.25], [3.18, 0.8, 15.69], [1.1, 2.83, 16.0], [3.18, 4.97, 16.51], [1.06, 7.04, 16.91], [3.17, 9.11, 17.37], [1.06, 0.39, 17.81], [3.18, 2.48, 18.24], [1.07, 4.55, 18.6], [3.18, 6.62, 19.05], [1.06, 8.69, 19.47], [3.18, -0.01, 19.87], [1.06, 2.08, 20.28], [3.18, 4.15, 20.71], [1.06, 6.22, 21.11], [3.18, 8.3, 21.53], [1.06, 10.37, 21.94], [3.18, 1.65, 22.38], [1.06, 3.72, 22.84], [3.18, 5.79, 23.25], [1.06, 7.91, 23.61], [3.18, 10.0, 24.03], [1.06, 1.22, 24.5], [7.4, 1.23, 2.05], [5.28, 10.01, 2.52], [7.4, 7.92, 2.93], [5.29, 5.81, 3.3], [7.4, 3.74, 3.72], [5.29, 1.67, 4.15], [7.4, 10.38, 4.57], [5.28, 8.31, 5.03], [7.4, 6.24, 5.44], [5.28, 4.17, 5.85], [7.4, 2.1, 6.27], [5.29, 0.02, 6.68], [7.4, 8.72, 7.09], [5.28, 6.65, 7.51], [7.4, 4.58, 7.91], [5.28, 2.51, 8.35], [7.4, 0.43, 8.75], [5.28, 9.17, 9.21], [7.4, 7.11, 9.64], [5.27, 5.01, 10.05], [7.4, 2.9, 10.39], [5.3, 0.83, 10.82], [7.38, 9.57, 11.31], [5.28, 7.58, 11.77], [7.4, 5.51, 12.18], [5.4, 3.44, 12.3], [7.3, 3.4, 14.22], [5.28, 5.46, 14.37], [7.4, 7.54, 14.8], [5.28, 9.54, 15.26], [7.4, 0.78, 15.74], [5.31, 2.86, 16.15], [7.42, 4.97, 16.5], [5.29, 7.05, 16.92], [7.41, 9.12, 17.36], [5.29, 0.4, 17.81], [7.42, 2.48, 18.22], [5.3, 4.56, 18.64], [7.42, 6.62, 19.05], [5.3, 8.69, 19.47], [7.41, -0.01, 19.88], [5.3, 2.07, 20.29], [7.42, 4.15, 20.7], [5.3, 6.22, 21.12], [7.41, 8.3, 21.53], [5.3, 10.37, 21.94], [7.41, 1.65, 22.39], [5.29, 3.72, 22.84], [7.41, 5.79, 23.25], [5.29, 7.91, 23.61], [7.41, 10.0, 24.03], [5.29, 1.22, 24.5], [1.05, 1.27, 2.21], [3.17, 10.06, 2.66], [1.06, 7.96, 2.88], [3.17, 5.82, 3.36], [1.05, 3.76, 3.75], [3.17, 1.69, 4.2], [1.06, 10.37, 4.64], [3.17, 8.29, 5.0], [1.05, 6.24, 5.4], [3.17, 4.17, 5.79], [1.05, 2.1, 6.24], [3.17, -0.01, 6.56], [1.05, 8.74, 7.14], [3.16, 6.67, 7.56], [1.07, 4.58, 7.96], [3.17, 2.47, 8.33], [1.15, 0.45, 8.75], [3.16, 9.14, 9.17], [1.04, 7.08, 9.59], [3.15, 5.01, 10.12], [1.16, 2.82, 10.51], [1.78, 2.5, 13.73], [1.01, 9.56, 11.14], [3.14, 7.59, 11.58], [1.13, 5.52, 12.2], [3.09, 5.5, 14.29], [1.07, 7.56, 14.97], [3.17, 9.52, 15.43], [1.03, 0.7, 15.81], [3.19, 2.87, 16.17], [1.08, 4.93, 16.44], [3.18, 7.0, 16.96], [1.06, 9.11, 17.4], [3.16, 0.43, 17.82], [1.08, 2.47, 18.18], [3.16, 4.55, 18.62], [1.06, 6.63, 18.99], [3.17, 8.7, 19.43], [1.06, -0.01, 19.88], [3.18, 2.08, 20.3], [1.06, 4.14, 20.74], [3.18, 6.21, 21.15], [1.06, 8.28, 21.56], [3.18, 10.36, 21.91], [1.06, 1.67, 22.36], [3.18, 3.74, 22.8], [1.06, 5.8, 23.2], [3.18, 7.96, 23.66], [1.06, 10.05, 23.91], [3.18, 1.25, 24.34], [5.29, 1.27, 2.21], [7.4, 10.06, 2.64], [5.28, 7.96, 2.88], [7.4, 5.81, 3.35], [5.29, 3.76, 3.75], [7.4, 1.7, 4.21], [5.28, 10.37, 4.64], [7.4, 8.29, 4.99], [5.28, 6.24, 5.4], [7.4, 4.16, 5.83], [5.29, 2.09, 6.23], [7.4, 0.01, 6.66], [5.28, 8.74, 7.15], [7.4, 6.64, 7.56], [5.26, 4.58, 7.98], [7.39, 2.53, 8.37], [5.19, 0.45, 8.72], [7.4, 9.22, 9.18], [5.29, 7.08, 9.6], [7.41, 5.01, 9.98], [5.2, 2.83, 10.52], [7.4, 0.74, 10.71], [5.3, 9.55, 11.16], [7.4, 7.52, 11.61], [5.19, 5.53, 12.09], [7.41, 3.55, 12.35], [5.25, 3.51, 14.18], [7.49, 5.51, 14.45], [5.28, 7.5, 14.96], [7.41, 9.53, 15.41], [5.29, 0.72, 15.85], [7.45, 2.84, 16.04], [5.29, 4.98, 16.57], [7.41, 7.02, 16.95], [5.29, 9.1, 17.4], [7.42, 0.42, 17.85], [5.3, 2.49, 18.2], [7.44, 4.54, 18.58], [5.3, 6.63, 19.0], [7.41, 8.7, 19.42], [5.29, -0.01, 19.87], [7.41, 2.07, 20.33], [5.3, 4.14, 20.74], [7.41, 6.21, 21.16], [5.3, 8.28, 21.56], [7.41, 10.36, 21.92], [5.29, 1.67, 22.36], [7.41, 3.73, 22.8], [5.29, 5.8, 23.2], [7.41, 7.96, 23.66], [5.29, 10.05, 23.91], [7.41, 1.25, 24.34], [3.05, 0.9, 10.85]]}, "notes_on_the_results": {"doubts": ["For Ru in place of Ti, with one Ti vacancy, at the boundary: the final single point at its highest point along [001] is magnetic, which lowers it by 0.07 eV in r²SCAN, and it wasn't relaxed in that state."]}, "run_times": ["search for forms and paths on the learned potential PET-MAD, 2 runs (231 atoms): 68 to 10,445 s each on 16 vCPUs (AMD EPYC, AMD EPYC 9755).", "r²SCAN relaxations of forms, paths and saddles in the DFT code, 23 runs (231 atoms): 16 to 346 s each on one H100.", "force constants on the learned potential PET-MAD, from which DFT's optimiser starts, 18 runs (231 atoms): 68 to 571 s each on 8 vCPUs (AMD EPYC, AMD EPYC 9755, Intel Xeon).", "search for forms and paths on the learned potential PET-MAD, 17 runs (127 to 231 atoms): 3 to 568 s each on 8 vCPUs (AMD EPYC, AMD EPYC 9755, Intel Xeon).", "r²SCAN single point, with a search for lower electronic states, in the DFT code, 19 runs (127 to 231 atoms): 31 to 149 s each on one H100.", "PBEsol stresses of the perfect crystal, for its lattice, in the DFT code (2 atoms): 5 s on 16 vCPUs (AMD EPYC).", "PBEsol single point, with a search for lower electronic states, in the DFT code, 8 runs (127 to 232 atoms): 22 to 59 s each on one H100.", "RPBE stresses of the perfect crystal, for its lattice, in the DFT code (2 atoms): 5 s on 16 vCPUs (AMD EPYC).", "RPBE single point, with a search for lower electronic states, in the DFT code, 8 runs (127 to 232 atoms): 20 to 73 s each on one H100.", "r²SCAN single point, with a search for lower electronic states, in the DFT code (232 atoms): 71 s on one H200.", "r²SCAN relaxations of forms, paths and saddles in the DFT code, 5 runs (127 atoms): 479 to 1,106 s each on 8 vCPUs (AMD EPYC 9755).", "r²SCAN single point, with a search for lower electronic states, in the DFT code (128 atoms): 316 s on 16 vCPUs (AMD EPYC).", "PBEsol single point, with a search for lower electronic states, in the DFT code (128 atoms): 151 s on 16 vCPUs (AMD EPYC).", "RPBE single point, with a search for lower electronic states, in the DFT code (128 atoms): 141 s on 16 vCPUs (AMD EPYC)."]}